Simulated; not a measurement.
{"formula": "AgAu6Sn2", "space_group": "C2/m", "property": "relaxed structure and formation energy", "method": {"name": "r²SCAN", "program": "dft", "known_error": "On alloys and other crystals with few anions or none in our tests, it missed measured formation enthalpies by 0.05 eV per atom and volumes by 1.5% on average. Its competing phases and elements may have used any of our builds. Put on one zero, their energies agreed within 0.13 meV per atom in nine of ten, but about one magnetic run in fifty ended in another state."}, "notes": ["A learned potential took the relaxation's first steps, and DFT finished it. No distortion of lower symmetry was looked for, except any that an order of spins or orbitals brings, so the crystal may be unstable against one.", "The values with spin–orbit coupling rest on a further run, with no atom moved. All the others leave it out.", "The hull is built from a list of measured and predicted phases of these elements, in the same method. Most of those were relaxed by a learned potential and then loosely by DFT, which in a few left the potential's cell as it was.", "In our tests the cohesive energies of 22 transition metals missed by 0.4 eV per atom on average, and a compound carries its elements' errors in proportion.", "The states at the Fermi level are averaged over about 0.1 eV.", "A label such as Au1 counts that element's sites, in the structure's order.", "The formation energy is relative to fcc Ag, fcc Au and grey Sn.", "Our list of phases has no other structure of this formula, so none was compared.", "r²SCAN puts grey tin, the reference for Sn, about 0.1 eV per atom too far below white tin, the metal (against the real difference in Mehl et al., arXiv:2010.07168). So a metal's formation energy can be about 0.1 eV too high for each Sn atom, as our fit to measured intermetallics also finds, with a wide scatter. That changes its energy above the hull only where elemental Sn is a competing phase."], "values": {"formation_energy_eV_per_atom": 0.033, "energy_above_hull_meV_per_atom": 118, "cohesive_energy_eV_per_atom": 3.29, "band_gap_eV": 0.0, "states_at_fermi_level_per_eV_per_atom": 0.32, "unenhanced_sommerfeld_coefficient_mJ_per_K2_per_mol_of_atoms": 0.76, "density_g_per_cm3": 14.09, "volume_Å3_per_atom": 19.99, "magnetic_order": "none", "formation_energy_with_spin_orbit_eV_per_atom": 0.041, "band_gap_with_spin_orbit_eV": 0.0, "states_at_fermi_level_with_spin_orbit_per_eV_per_atom": 0.33, "dimensions_of_bonding": 3, "is_polar": false, "nearest_neighbours_Å": {"Au–Au": 2.81, "Ag–Au": 2.82, "Au–Sn": 2.87}, "neighbours": {"Ag": "8 Au (6 at 2.82 and 2 at 2.95 Å) and 2 Sn at 2.95 Å", "Au1": "7 Au (2 at 2.81, 3 at 2.87 and 2 at 3.44 Å), 2 Ag at 2.82 and 2.95 Å and 2 Sn at 2.92 and 2.93 Å", "Au2": "6 Au (5 at 2.81 to 2.97 and 1 at 3.44 Å), 1 Ag at 2.82 Å and 4 Sn at 2.87 to 3.47 Å", "Sn": "10 Au at 2.87 to 3.47 Å and 1 Ag at 2.95 Å"}, "lowest_mixture_of_other_formulas": [{"formula": "AuSn", "space_group": "P6_3/mmc", "share_of_atoms": 0.444, "formation_energy_eV_per_atom": -0.13, "structure_is_from": "the Materials Project"}, {"formula": "AgAu3", "space_group": "Pm-3m", "share_of_atoms": 0.356, "formation_energy_eV_per_atom": -0.06, "structure_is_from": "the Materials Project"}, {"formula": "AgAu8", "space_group": "I4/mmm", "share_of_atoms": 0.2, "formation_energy_eV_per_atom": -0.028, "structure_is_from": "Alexandria"}], "energy_above_that_mixture_meV_per_atom": 118}, "structure": {"cell": {"a": 9.541, "b": 7.735, "c": 4.998, "beta": 102.69}, "sites": [["Ag", "2a", 0, 0, 0], ["Au", "4i", 0.1539, 0, 0.5794], ["Au", "8j", 0.081, 0.3097, 0.29], ["Sn", "4i", 0.3173, 0, 0.1484]], "relaxed_in": "r²SCAN", "before_relaxation": {"source": "a calculated one from the Alexandria database", "space_group": "C2/m", "cell": {"a": 9.725, "b": 7.681, "c": 5.118, "beta": 104.23}, "sites": [["Ag", "2a", 0, 0, 0], ["Au", "4i", 0.151, 0, 0.5948], ["Au", "8j", 0.0836, 0.3108, 0.2939], ["Sn", "4i", 0.316, 0, 0.1562]]}}, "notes_on_the_results": {"notes": ["No lower state came from starting with parallel spins."]}, "run_times": {"relaxation_and_ground_state": ["The learned potential PET-MAD, first guess at the structure, which DFT may not use (9 atoms): 12 s on 4 vCPUs (Intel Xeon).", "r²SCAN single point, 4 runs (9 atoms): from 9 s (175 k-points, light settings) to 23 s (175 k-points, spin-polarised, light settings) on 4 vCPUs (Intel Xeon), summing to 61 s.", "r²SCAN single point (9 atoms, 490 k-points): 7 s on 16 vCPUs (AMD EPYC).", "r²SCAN relaxation, 2 runs (9 atoms): 29 s (224 k-points, 10 steps) and 57 s (490 k-points, 12 steps) on 16 vCPUs (Intel Xeon).", "r²SCAN single point with band energies (9 atoms, 256 k-points, bands at 375 k-points): 14 s on 16 vCPUs (Intel Xeon).", "r²SCAN single point with density of states (9 atoms, 96 k-points, 768-point k-mesh for the density of states): 13 s on 16 vCPUs (Intel Xeon).", "r²SCAN+SOC single point with density of states (9 atoms, 96 k-points, 768-point k-mesh for the density of states): 35 s on 16 vCPUs (Intel Xeon).", "Together these used 46 vCPU-minutes."]}}